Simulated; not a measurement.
{"formula": "Ga2Te2Se", "space_group": "Cc", "property": "Bader charges", "method": {"name": "r²SCAN+rVV10, with Bader's analysis of the density", "program": "our DFT code", "known_error": "In our tests on over 100 crystals, our DFT code's and VASP's mean charges of an element differed by 0.01 e in the median, and by about 0.3 e at most, in perchlorates, where our DFT code's match a calculation with all the electrons."}, "notes": ["Sites are numbered by element in the order of the structure's list, and are given only where an element's atoms differ by 0.05 e or more.", "A Bader charge is not an oxidation state: in a salt it's usually smaller, and in an alloy it also counts how the atoms share the space.", "Our own script averages the atoms' charges, and gives any maximum of the density on a bond between two like atoms of a non-metal or metalloid to those atoms.", "The values leave out spin–orbit coupling.", "The remaining notes are on the crystal's structure and ground state.", "Without spin–orbit coupling, a narrow gap in r²SCAN+rVV10 of a compound of Sb, Te, Hg or Tl can be too wide as well as too narrow."], "values": {"mean_charges_e": {"Ga": 0.81, "Te": -0.45, "Se": -0.73}, "charges_of_unlike_sites_e": {"Ga1": 0.85, "Ga2": 0.77}, "mean_basin_volumes_Å3": {"Ga": 16.9, "Te": 40.3, "Se": 32.4}}, "structure": {"cell": {"a": 12.217, "b": 7.265, "c": 7.649, "beta": 120.12}, "sites": [["Ga", "4a", 0, 0.0576, 0], ["Ga", "4a", 0.1741, 0.4068, 0.5036], ["Te", "4a", 0.0266, 0.4117, 0.1082], ["Te", "4a", 0.2167, 0.0955, 0.6778], ["Se", "4a", 0.3695, 0.4128, 0.1265]], "relaxed_in": "r²SCAN+rVV10", "starting_structure": "a calculated one from the Open Quantum Materials Database"}, "ground_state": {"method": "r²SCAN+rVV10", "program": "our DFT code", "energy_above_hull_meV_per_atom": 30, "magnetic_order": "none"}, "notes_on_the_results": {"notes": ["The remaining notes are on the crystal's structure and ground state.", "Another structure of this formula, one from OQMD in space group Cc too but with its atoms arranged differently, lies 15 meV per atom below the crystal."]}, "run_times": {"this_property": ["Our DFT code, r²SCAN+rVV10 single point with Bader charges (10 atoms, 135 k-points): 20 s on 16 vCPUs (AMD EPYC)."]}}